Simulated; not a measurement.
{"formula": "InV9S12", "space_group": "R-3", "property": "orbital make-up of the electronic states", "method": {"name": "r²SCAN, with Löwdin's projections of the states", "program": "our DFT code", "known_error": "In our tests on 61 crystals, our DFT code and VASP agreed within 0.05 eV on a centre and 1 point on a share nine times in ten, but another choice of orbitals often changes a share by 10 to 60% of itself, and typically moves a centre by 0.1 eV, or by 0.3 for an early metal's d and 0.7 for a metal's p."}, "notes": ["Our DFT code projects the states on free atoms' orbitals, made orthogonal by Löwdin's method, and our own script averages over energy, so counts and shares are approximate.", "A shell's centre is the mean energy of the middle 80% of its filled states, over all its element's atoms, and its marks are the means around their 10% and 90% points. Its count includes its share of the bonds, so a formally empty shell has one too.", "Energies are from the valence-band top, and states are counted down to −17 eV. A shell may have gaps between its marks, so its centre is a mean and needn't be a level. Weight in a distant band can pull a mark far out, and the centre too.", "The shares of the highest filled and the lowest empty state are means over any states that are degenerate with them. Those within 0.3 eV can differ, since a flatter band nearby can outweigh that state.", "The rest of the states lies in shells that aren't named, such as most elements' outer s, or in no orbital, as between the atoms. Most metals' empty p shells aren't projected on, so their neighbours' counts and shares take in part of that weight.", "These states are calculated without spin–orbit coupling, which would split In 5p.", "The remaining notes are on the crystal's structure and ground state.", "A non-collinear magnetic order, of which none was calculated, may be lower.", "r²SCAN can choose the wrong magnetic order, or give one to a crystal that really has none."], "caution": "The crystal's structure or ground state is in some doubt; see the notes after the results.", "values": {"filled_shells": {"In 5s": {"electrons_per_atom": 1.9, "centre_eV": -3.55, "lower_mark_eV": -6.1, "upper_mark_eV": -1.8}, "In 5p": {"electrons_per_atom": 0.8, "centre_eV": null, "lower_mark_eV": null, "upper_mark_eV": -1.6}, "V 3d": {"electrons_per_atom": 3.8, "centre_eV": -2.1, "lower_mark_eV": -6.0, "upper_mark_eV": -0.3}, "S 3p": {"electrons_per_atom": 4.7, "centre_eV": -4.08, "lower_mark_eV": -6.1, "upper_mark_eV": -2.1}}, "shares_within_0.3_eV_of_the_valence_band_top_percent": {"V 3d": 78, "S 3p": 18, "In 5p": 1, "the rest": 2}, "shares_within_0.3_eV_of_the_conduction_band_bottom_percent": {"V 3d": 84, "S 3p": 13, "In 5p": 1, "the rest": 3}, "shares_of_the_highest_filled_state_percent": {"V 3d": 76, "S 3p": 21, "the rest": 2}, "shares_of_the_lowest_empty_state_percent": {"V 3d": 84, "S 3p": 13, "In 5p": 1, "the rest": 2}}, "structure": {"cell": {"a": 16.081, "c": 10.44}, "sites": [["In", "3a", 0, 0, 0], ["In", "3b", 0, 0, 0.5], ["V", "18f", 0.0497, 0.4584, 0.0847], ["V", "18f", 0.0545, 0.4595, 0.413], ["V", "18f", 0.0557, 0.4623, 0.7534], ["S", "18f", -0.0015, 0.6674, 0.0827], ["S", "18f", 0.0882, 0.8658, 0.5812], ["S", "18f", 0.0891, 0.8685, 0.9161], ["S", "18f", 0.0879, 0.8694, 0.2529]], "relaxed_in": "r²SCAN", "starting_structure": "a calculated one from the Alexandria database"}, "ground_state": {"method": "r²SCAN", "program": "our DFT code", "energy_above_hull_meV_per_atom": 36, "magnetic_order": "antiferromagnetic", "kind_of_order_is_decided_in_this_method": false}, "notes_on_the_results": {"notes": ["Part of In 5p lies far down, among the s bands, which pull its lower mark down to −13.8 eV, and can pull its centre too, which comes out at −6.25 eV, so neither is given as a value.", "The remaining notes are on the crystal's structure and ground state.", "The magnetic order is undecided, since the lowest states are too close to rank with confidence.", "In its magnetic order, a distortion strains the crystal by up to 0.4% and shifts atoms by up to 0.08 Å, which is averaged out in the structure that is given.", "Calculated moments can open a gap as narrow as this crystal's in one that is really a metal, as r²SCAN's do in TaSe₂, though a real gap may also be wider."]}, "run_times": {"this_property": ["Our DFT code, r²SCAN single point with density of states (44 atoms, 4×4×4 k-mesh, 7×7×7 k-mesh for the density of states, spin-polarised): 44 min on 16 vCPUs (Intel Xeon)."]}}